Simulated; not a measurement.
{"formula": "Tl2TcBr2Cl4", "space_group": "I4/mmm", "property": "relaxed structure and formation energy", "method": {"name": "r²SCAN+rVV10", "program": "our DFT code"}, "notes": ["The values with spin–orbit coupling rest on a further run, with no atom moved and the spins started along c. All the others leave it out. In our tests on six compounds, our DFT code and VASP differed by 0.01 eV per atom on average in the coupling's effect on the formation energy.", "The hull is built from a list of measured and predicted phases of these elements, in the same method. Most of those were relaxed by a learned potential and then loosely by DFT, which in a few left the potential's cell as it was.", "In our tests the cohesive energies of 22 transition metals missed by 0.4 eV per atom on average, and a compound carries its elements' errors in proportion.", "Without spin–orbit coupling, which lowers free atoms of Tl, Pb, Bi and Po, the cohesive energy is too high.", "The density takes Tc's mass number as 98.", "The formation energy is relative to hcp Tl, hcp Tc, solid Br₂ and Cl₂ molecules.", "Our list of phases has no other structure of this formula, so none was compared.", "Technetium has no stable isotope, so this crystal is radioactive.", "Its gap is called direct or indirect in the zone of the magnetic cell, which is twice as large as the crystal's primitive cell and folds its bands.", "Without a U, the gap in r²SCAN+rVV10 of a compound with moments on an open d shell can be several times too narrow.", "With spin–orbit coupling a gap in r²SCAN+rVV10 is usually too narrow, so it needn't be nearer the real one than the gap without.", "r²SCAN+rVV10 can choose the wrong magnetic order, or give one to a crystal that really has none."], "values": {"formation_energy_eV_per_atom": -1.094, "energy_above_hull_meV_per_atom": 2, "cohesive_energy_eV_per_atom": 3.27, "band_gap_eV": 1.78, "gap_is_direct": false, "least_direct_gap_eV": 1.96, "density_g_per_cm3": 5.53, "volume_Å3_per_atom": 26.96, "magnetic_order": "antiferromagnetic", "kind_of_order_is_decided_in_this_method": true, "net_moment_μB_per_formula_unit": 0.0, "formation_energy_with_spin_orbit_eV_per_atom": -1.051, "band_gap_with_spin_orbit_eV": 1.68, "dimensions_of_bonding": 3, "is_polar": false, "nearest_neighbours_Å": {"Tc–Cl": 2.35, "Tc–Br": 2.51, "Tl–Br": 3.48}, "neighbours": {"Tl": "4 Br at 3.48 Å [TlBr₄ square]", "Tc": "4 Cl at 2.35 Å and 2 Br at 2.51 Å [TcCl₄Br₂ octahedron]", "Br": "1 Tc at 2.51 Å and 4 Tl at 3.48 Å", "Cl": "1 Tc at 2.35 Å"}, "shortest_distances_of_other_pairs_Å": {"Tl–Cl": 3.51}, "lowest_mixture_of_other_formulas": [{"formula": "Tl2TcCl6", "space_group": "Fm-3m", "share_of_atoms": 0.667, "formation_energy_eV_per_atom": -1.236, "structure_is_from": "Alexandria"}, {"formula": "Tl2TcBr6", "space_group": "Fm-3m", "share_of_atoms": 0.333, "formation_energy_eV_per_atom": -0.815, "structure_is_from": "OQMD"}], "energy_above_that_mixture_meV_per_atom": 2}, "structure": {"cell": {"a": 6.954, "c": 10.037}, "sites": [["Tl", "4d", 0, 0.5, 0.25], ["Tc", "2a", 0, 0, 0], ["Br", "4e", 0, 0, 0.2502], ["Cl", "8h", 0.2392, 0.2392, 0]], "relaxed_in": "r²SCAN+rVV10", "before_relaxation": {"source": "a calculated one from the Alexandria database", "space_group": "C2/m", "cell": {"a": 12.646, "b": 7.158, "c": 7.267, "beta": 124.38}, "sites": [["Tl", "4i", 0.2514, 0, 0.7752], ["Tc", "2a", 0, 0, 0], ["Br", "4i", 0.2403, 0, 0.2907], ["Cl", "8j", 0.0261, 0.2338, 0.7972]]}}, "notes_on_the_results": {"notes": ["DFT reaches this structure both by itself and after a learned potential has taken the relaxation's first steps. No distortion of lower symmetry was looked for, except any that an order of spins or orbitals brings, so the crystal may be unstable against one.", "The crystal's relaxation began in space group C2/m with 9 atoms in the primitive cell, and ended within 0.03 Å of the higher symmetry of space group I4/mmm.", "Through its 4 Br, Tl shares edges with 4 Tl, and corners with 4 Tl (Tl–Br–Tl 180°) and 4 Tc. Through its 2 Br and 4 Cl, Tc shares corners with 8 Tl."], "on_the_method": {"known_error": "On compounds with a large volume per atom in our tests, it missed measured formation enthalpies by 0.06 eV per atom and volumes by 1.7% on average. Its competing phases and elements may have used any of our builds. Put on one zero, their energies agreed within 0.13 meV per atom in nine of ten, but about one magnetic run in fifty ended in another state."}}, "run_times": {"relaxation_and_ground_state": ["The learned potential PET-MAD, first guess at the structure, which DFT may not use (9 atoms): 12 s on 4 vCPUs (Intel Xeon).", "Our DFT code, r²SCAN+rVV10 single point, 6 runs (9 atoms, 48 k-points): from 10 s (light settings) to 16 s (spin-polarised) on 4 vCPUs (Intel Xeon), summing to 76 s.", "Our DFT code, r²SCAN+rVV10 single point, 6 runs (18 atoms, 24 k-points, spin-polarised, light settings): 7 to 16 s each on 16 vCPUs (Intel Xeon), summing to 62 s.", "Our DFT code, r²SCAN+rVV10 relaxation, 6 runs (spin-polarised): from 7 s (9 atoms, 3×3×3 k-mesh, 5 steps) to 27 s (18 atoms, 24 k-points, 10 steps) on 16 vCPUs (Intel Xeon), summing to 1.9 min.", "Our DFT code, r²SCAN+rVV10 single point with band energies, 4 runs (18 atoms, spin-polarised): from 16 s (90 k-points, bands at 67 k-points) to 33 s (90 k-points, bands at 64 k-points) on 16 vCPUs, summing to 92 s.", "Our DFT code, r²SCAN+rVV10+SOC single point with band energies, 2 runs (18 atoms, 18 k-points): 18 s (bands at 12 k-points) and 60 s (with a search for the band edges over many further k-points) on 16 vCPUs.", "Together these used 97 vCPU-minutes."]}}